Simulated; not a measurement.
{"series": "The residual resistivity of IrAl (CsCl type) with Ti on sites of Al", "what_changes": "their number", "about": "These values are gathered from the members' own records, and the series may have further members that aren't given here. A pair of members is compared in the methods that have both. The methods disagree on it if two put it in opposite orders, each by more than any stated margin, and it's otherwise too close to tell if one is within that margin. Signs are counted likewise. A percentage is null where the mean size is within the margin. Agreement between methods doesn't show that they're right.", "quantities": [{"quantity": "the residual resistivity, in µΩ·cm", "methods_and_checks": ["The Kubo–Greenwood formula on plane-wave DFT in VASP, with our own extrapolation from an added scattering rate η to none, in three random supercells of about 200 sites, with their atoms at rest after relaxations by a learned potential and then PBEsol. The cells' scatter leaves a value unsure by several per cent or more, in all the methods alike, so close members' order is unsure. We didn't calculate whether a crystal would hold so much disorder. We compared about 680 of our results with about 3 defects for each 100 sites, in PBEsol, with the dilute limit by another method and program, which they needn't match exactly. In hosts with ample carriers, about 530 defects with no spin gave a median of 0.99 times that limit, with four fifths between 0.78 and 1.22 times, and all between 0.3 and 2.5. Another 70 weak scatterers, whose limit is under 5 µΩ·cm, gave 0.8 to 2.3 times, and 34 that were run with spin 0.2 to 1.9. In semimetals and other hosts with few carriers, 46 gave 0.1 to 3.3 times. That leaves out the cases that we call unresolved and ten whose guests lay in another place, and no larger amount was compared. The functionals share these errors, so their spread is no bound on them. This method narrowly passed its lab check on crystals. r²SCAN (or PBEsol, for three with moments) was off by a factor of 1.32 on average, where our limit for passing is 1.35, against the measured residual resistivities of 21 crystals with 2 to 26% of vacancies or solutes. It gave 0.6 to 1.3 times the measured value, but 3.5 times for one nitride whose perfect crystal is unstable. It put in the right order all ten pairs that differ only in amount, and whose measured values differ by over 20%. None had interstitials or exchanged atoms, and none was of NiAl, TiN, Ru, Mo, Rh or Ir."], "members": [{"member": "2.8 for each 100 of all its sites, which is 6% of its Al sites", "note": "In r²SCAN, PBEsol and LDA a higher range of η moves the value by over 20%. Spin–orbit coupling, which these values lack, raised the resistivity of a lone defect of their sort by 33% in our other runs.", "r²SCAN": 44.9, "PBEsol": 44.5, "LDA": 45.7}, {"member": "6.1 for each 100 of all its sites, which is 12% of its Al sites", "note": "In r²SCAN, PBEsol and LDA the cells differ so much that the value is over 15% unsure. Spin–orbit coupling, which these values lack, raised the resistivity of a lone defect of their sort by 33% in our other runs. A cell changed its shape by 4%, which a film's surroundings might not allow.", "r²SCAN": 76.4, "PBEsol": 71.5, "LDA": 71.3}, {"member": "11.8 for each 100 of all its sites, which is 24% of its Al sites", "note": "Spin–orbit coupling, which these values lack, raised the resistivity of a lone defect of their sort by 33% in our other runs. A cell changed its shape by 7%, which a film's surroundings might not allow.", "r²SCAN": 63.0, "PBEsol": 62.7, "LDA": 64.3}], "agreement": {"margin": 2.0, "all methods": {"on_each_member's_sign": {"agree": 3, "disagree": 0}, "on_each_pair's_order": {"agree": 3, "disagree": 0}}, "PBEsol against r²SCAN": {"on_each_member's_sign": {"agree": 3, "disagree": 0}, "on_each_pair's_order": {"agree": 3, "disagree": 0}, "mean_difference": -1.87, "mean_absolute_difference_as_percent_of_the_mean_size": 3.0, "mean_absolute_difference_in_changes_between_members_as_percent_of_their_mean_size": 14.6}, "LDA against r²SCAN": {"on_each_member's_sign": {"agree": 3, "disagree": 0}, "on_each_pair's_order": {"agree": 3, "disagree": 0}, "mean_difference": -1.0, "mean_absolute_difference_as_percent_of_the_mean_size": 3.9, "mean_absolute_difference_in_changes_between_members_as_percent_of_their_mean_size": 20.3}}}]}